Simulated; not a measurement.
{"formula": "Sc5MgZn6", "space_group": "Immm", "property": "electric field gradients and quadrupole couplings", "method": {"name": "r²SCAN", "program": "dft", "known_error": "In our tests on 74 crystals, 83 quadrupole couplings of various elements lay typically 10% from the measured ones, and within 25% four times in five, though small ones can be far off."}, "notes": ["The gradients are for atoms at rest. Vzz is the tensor's principal value of largest size. A coupling is the size of eQVzz/h, for the isotope's tabulated quadrupole moment Q (Stone, IAEA, INDC(NDS)-0833, 2021). A site's number counts its element's sites in the structure's order."], "caution": "Some of these results are doubtful; see the notes after them.", "values": {"sites": {"Sc1": {"Vzz_1e21_V_per_m2": -1.34, "asymmetry": 0.67, "Vzz_axis": "along c", "isotope": "45Sc", "quadrupole_coupling_size_MHz": 7.15, "highest_NQR_line_MHz": 1.46}, "Sc2": {"Vzz_1e21_V_per_m2": 0.76, "asymmetry": 0.36, "Vzz_axis": "along c", "isotope": "45Sc", "quadrupole_coupling_size_MHz": 4.06, "highest_NQR_line_MHz": 0.859}, "Sc3": {"Vzz_1e21_V_per_m2": 0.61, "asymmetry": 0.01, "Vzz_axis": "along a", "isotope": "45Sc", "quadrupole_coupling_size_MHz": 3.23, "highest_NQR_line_MHz": 0.693}, "Mg": {"Vzz_1e21_V_per_m2": -0.43, "asymmetry": 0.16, "isotope": "25Mg", "quadrupole_coupling_size_MHz": 2.07, "highest_NQR_line_MHz": 0.619}, "Zn1": {"Vzz_1e21_V_per_m2": -1.52, "asymmetry": 0.81, "isotope": "67Zn", "quadrupole_coupling_size_MHz": 4.49, "highest_NQR_line_MHz": 1.23}, "Zn2": {"Vzz_1e21_V_per_m2": 1.55, "asymmetry": 0.32, "isotope": "67Zn", "quadrupole_coupling_size_MHz": 4.56, "highest_NQR_line_MHz": 1.34}}}, "structure": {"cell": {"a": 4.666, "b": 6.668, "c": 14.056}, "sites": [["Sc", "2a", 0, 0, 0], ["Sc", "4i", 0, 0, 0.3354], ["Sc", "4j", 0.5, 0, 0.1683], ["Mg", "2d", 0.5, 0, 0.5], ["Zn", "4h", 0, 0.2461, 0.5], ["Zn", "8l", 0, 0.2534, 0.1657]], "relaxed_in": "r²SCAN", "starting_structure": "a calculated one from the Alexandria database"}, "ground_state": {"method": "r²SCAN", "program": "dft", "energy_above_hull_meV_per_atom": 12, "magnetic_order": "none"}, "notes_on_the_results": {"notes": ["At Mg, Zn1 and Zn2, a coarser mesh of k-points may change the gradient by up to a quarter, or by 0.04 × 10²¹ V/m² where it is small.", "Where the asymmetry is near 1, Vzz's sign and axis say little."]}, "run_times": {"this_property": ["r²SCAN single point with electric field gradients, 2 runs (12 atoms): 10 s (432 k-points) and 18 s (960 k-points) on 16 vCPUs (AMD EPYC)."]}}